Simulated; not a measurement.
{"film": "amorphous Ga–Zn oxide (Ga:Zn = 5:1)", "defect": "a proton", "series": "Protons in whole cells of amorphous In–Ga–Zn oxides, from film to film", "method": "Plane-wave PAW DFT in our DFT code, at the one k-point (¼, ¼, ¼) and at the film's own fixed lattice. r²SCAN found the structures, with the middle of a smooth cutoff at 330 eV in the searches and then at 540 eV. HSE06, DD-PBE0 and HISS are single points at those structures, at 510 eV. DD-PBE0 has 1/ε∞ = 0.309 of exact exchange, by the film's calculated ε∞, and HISS is a double range-separated hybrid. An even number of electrons was relaxed without spin, and then tested for a lower magnetic state in r²SCAN, but not in the hybrids. \"HSE06, relaxed\" has each structure converged again in HSE06. The search alone was at the k-point (½, ½, ½). A site is named by the metals about its O in the perfect film. The proton was relaxed from three starts on every O, and from more on the lower ones, with no anneal of the film. The hydride was relaxed in holes throughout the cell, and again about the lowest. A minimum or a hop wasn't kept if its atoms that move over 0.5 Å are 20 or more, and form a chain across the cell, and so join their own images. A glass can relax for good when it's disturbed. So at low or limiting minima the defect was undone and the film relaxed, and any gain of over 0.05 eV was added back there, and at each minimum that is nearer to that film than to the first. That test can miss a gain, so a low site may still owe some of its depth to one. It can also find a gain that a form hadn't taken, which puts that form too high. H⁻ was also searched at a few single sites of the same cell, at (¼, ¼, ¼) and with its hops. The lowest of those forms count too where, after tests for a chain and for a gain, they lie clearly under the others in r²SCAN or in a hybrid's single point. At −1, H was also searched throughout the cell as a hydroxyl beside two electrons that metals trap, mostly by drawing two metals together as the O between them made way. That search was at (¼, ¼, ¼), and passed over any form whose undoing left the glass itself lower. Each such form has its own correction for images. It had no hops, so how fast it arises is unknown. The table's energies are r²SCAN single points at 540 eV on the search's structures. An O's lowest minimum may also be one that the search for hops came upon, and the low sites were searched hardest. The cell's lowest were relaxed again at 540 eV. A linear fit of ours, of the hybrids' energies to interatomic distances, then picked any further minima of charge +1 that a hybrid might put under the lowest, and up to three of those were converged too. One was passed over if it lay in another relaxed film, or if its own or a neighbour's undoing showed a gain in r²SCAN, or by that fit one of over half its depth in a hybrid. No value is the fit's. A formation energy has the Fermi level at the same method's conduction edge, with the atoms at rest, counts O from ½O₂ and H from ½H₂, and has Kumagai and Oba's correction for a charge's images, as the mean over the cell's converged structures at that charge. The level is the Fermi level at which the lowest forms that were found at the two charges tie, wherever they lie in the cell. It's counted from that edge, so one in the gap is negative. Lengths, charges and harmonic wavenumbers are r²SCAN's. In, Ga and Zn count as bonded to O within 2.65, 2.35 and 2.5 Å, and to H within 2.45, 2.2 and 2.25. A bond to O is broken or made if it passes that by 0.15 Å on both sides.", "film's_making": "The film is modelled by 8 cubic, periodic and stoichiometric cells of 174 atoms, with no surface and no hydrogen of their own. A learned potential cooled each from a melt, at 10 K/ps from 1,900 to 700 K, at no pressure. r²SCAN relaxed the cells to zero pressure, though a cube keeps a shear stress of about 1 GPa, and aged them: it put a vacancy (neutral, and +2) or a proton at each O, or a hydride beside each metal atom, relaxed, undid that and relaxed again, and kept any form that was over 0.04 eV lower with no O–O or metal–metal bond. A wider search can still find lower ones. A sputtered or ALD film isn't made so, and its structure may differ.", "known_errors": "In six cells of different compositions, r²SCAN's search for the proton went on with more starts at every O and about 70% more hops, which lowered the lowest site in one, by 0.06 eV. An anneal by a learned potential, of 32 ps at up to 900 K, then led to a deeper site in two, by 0.12 and 0.18 eV (9 and 15% of the long-range barrier), or in all six, by up to 0.5, if changes that span the cell count. None of those cells was of lowered density. Some of a site's depth in a hybrid may be a gain of the film's that r²SCAN lacks. The remaining tests were of defects at single sites in such films. Forms in five compositions were relaxed again in cells eight times as large, in r²SCAN at the lower cutoff and with no new search. Some bare vacancies then gave their electrons to the band, and fell by 0.4 to 1.5 eV (30% of r²SCAN's gap or more), so the small cell can hold forms that a film wouldn't. They were all three neutral ones whose filled level lay within 0.3 eV of the conduction edge, three of 13 from there to 0.7, and seven of nine at +1 within 0.6, but none of 13 deeper forms. With electrons kept at the defect, 39 levels moved by 0.05 eV (root mean square; 4% of that gap), and 81 formation energies by 0.06, but 20 others, in which more than five atoms move over 0.5 Å, by 0.18 (15%). At the same structures, 16 r²SCAN levels differed in VASP by 0.04 eV, and 40 formation energies by 0.07 (root mean squares; 3 and 5% of the gap). From each method's conduction edge, 29 levels lay on average 0.57 eV higher in r²SCAN than in the RPA with G₀W₀'s edge, and 0.40 higher in HSE06 (19 and 14% of G₀W₀'s gap). DD-PBE0's and HISS's differed from the RPA's by 2 and 5% of it (root mean squares), though their gaps are 17% wider. Those tests were made before the hydroxyl was searched at −1. With about twice the starts its energy stayed within 0.05 eV at 17 of 24 sites, fell at six, by up to 0.3 eV (about 25% of r²SCAN's gap), and rose at one, by 0.4. A site then also starts from the whole cell's other minima, which lowered about one in eight, by a median of 0.3 eV and up to 1.2. Others may be missed by as much. In cells eight times as large, 20 forms with two electrons trapped beside one H were relaxed again too. Five of the nine whose filled level lay over r²SCAN's conduction edge or within 0.3 eV of it gave them to the band, but none of 11 deeper ones. With their electrons kept, their levels moved by 0.05 eV (root mean square; 3% of r²SCAN's gap). With the hydroxyl, 13 r²SCAN levels differed in VASP by 0.02 eV (2% of the gap), and 11 lay on average 0.57 eV over the RPA's, HSE06's 0.36 over, DD-PBE0's 0.04 under and HISS's 0.06 over (19, 12, 1 and 2% of G₀W₀'s gap). The correction for images puts its whole charge at the H, which by a model of two point charges lowers its level by about 0.02 eV. ", "lab_check": "We found no measured thermodynamic level or formation energy of this defect in an amorphous film, so those and their trends with composition are unchecked. r²SCAN and HSE06 make H a shallow donor in crystalline ZnO, In₂O₃ and β-Ga₂O₃, as H or muonium is observed to be, while DD-PBE0 and HISS put its (+1/−1) level 0.3 eV under β-Ga₂O₃'s conduction edge. In dense amorphous InGaZnO₄ each method makes the lowest H⁺ stabler than the lowest H⁻ up to the conduction edge, in all eight cells, and in HSE06 no neutral atom was stable at any of 58 sites, as measured carriers and muons imply. A hydroxyl beside two trapped electrons, which was searched after that check, is stabler than the cell's lowest H⁺ at the edge in one of them in DD-PBE0 and HISS, and in none in r²SCAN or HSE06. With no bar set, H⁻'s filled level there (at the 50 or so sites where it stood out from the valence band) was on average 27% shallower in HSE06 than a measured state that grows with H but may be OH's, and 3 to 6% deeper in HISS and DD-PBE0. Five of hydrogen's harmonic wavenumbers in crystalline ZnO and In₂O₃ were 5.3% from measured ones in r²SCAN (root mean square, with the stretches' anharmonicity taken out), which just misses our bar of 5%. HSE06's gap of amorphous InGaZnO₄ is 21% under measured ones, and DD-PBE0's and HISS's are 8 to 9% over.", "cell": {"name": "cell 2", "atoms": "Ga60 Zn12 O102", "side_Å": 12.89, "film's_density_g/cm³": 5.2, "defects_per_cm³": "5e+20"}, "table_in_r²SCAN": {"columns": "the O and its metals; and at its lowest minimum, H's distances to that O and to the next in Å, the furthest move of an atom of the film in Å, and the energy. Energies are in eV, over the table's lowest.", "rows": ["72 Ga4 0.998 1.67 0.7 0.84", "73 Ga3 1.004 1.80 0.3 0.99", "74 Ga3 0.985 1.91 0.3 0.82", "75 Ga2Zn 1.009 1.71 0.4 1.15", "76 Ga3 0.974 2.18 0.6 0.52", "77 Ga3 0.987 1.99 0.8 1.00", "78 Ga2Zn 0.979 2.02 0.9 0.62", "79 Ga3Zn 0.995 1.77 0.5 1.05", "80 Ga3 0.973 2.29 0.2 1.30", "81 Ga2Zn 0.969 2.36 0.7 0.62", "82 GaZn2 0.973 2.35 0.7 0.16", "83 Ga2Zn 0.990 1.71 1.2 0.34", "84 Ga2Zn 0.982 2.04 0.5 0.74", "85 Ga2Zn 0.973 2.09 1.3 0.46", "86 Ga3 0.973 2.55 0.3 0.97", "87 Ga3 0.987 1.80 0.9 1.01", "88 Ga3 0.973 2.23 0.6 1.25", "89 Ga3 0.966 2.36 1.2 0.12", "90 Ga2Zn 0.983 1.91 0.8 0.12", "91 Ga3 0.984 1.97 0.6 0.94", "92 Ga3 0.977 2.13 0.7 0.75", "93 Ga2Zn2 0.972 2.25 2.2 0.82", "94 Ga2Zn 1.028 1.57 0.4 0.62", "96 Ga3 0.978 2.21 0.3 1.14", "98 Ga4 1.005 1.63 0.3 0.89", "99 Ga2 0.984 1.91 0.3 0.47", "100 Ga2Zn2 1.057 1.45 0.8 0.94", "101 Ga3 0.968 2.28 1.1 0.22", "102 Ga2Zn 0.975 2.52 0.3 0.66", "103 Ga3 0.980 1.91 0.3 0.34", "104 Ga2 0.978 2.19 0.5 0.10", "105 Ga2Zn 0.976 2.21 0.3 0.71", "106 Ga2Zn 0.974 2.07 1.2 0.39", "107 Ga3 0.974 2.42 0.6 0.52", "109 Ga2Zn 0.978 2.07 0.7 0.34", "110 Ga2Zn 1.026 1.52 0.8 0.75", "111 Ga2Zn 0.991 1.77 0.8 0.41", "112 Ga2Zn 0.968 2.35 0.8 0.33", "113 Ga2 0.977 2.17 0.7 0.53", "114 Ga3 0.997 1.73 0.4 0.35", "115 Ga3 0.971 2.22 0.9 0.64", "116 Ga2Zn 0.982 1.72 0.9 0.95", "117 Ga3 0.980 1.71 0.7 0.57", "118 Ga3 0.968 2.47 0.5 1.10", "119 Ga3 1.009 1.83 0.6 1.46", "120 Ga3 0.993 1.88 0.5 0.86", "121 Ga3 0.977 2.50 0.2 1.32", "122 Ga3 0.977 2.52 0.2 1.29", "123 Ga3 0.998 1.65 0.6 0.94", "124 Ga3 0.971 2.25 0.4 1.23", "125 Ga3 1.034 1.54 0.5 1.22", "126 Ga3 1.009 1.57 1.1 0.28", "127 Ga3 0.993 1.87 0.7 1.01", "128 Ga2Zn 0.974 2.06 0.7 0.10", "129 Ga3Zn 1.001 1.63 0.6 1.13", "130 Ga2Zn 1.011 1.58 1.0 0.27", "131 Ga2Zn 0.969 2.27 0.4 0.88", "132 Ga2Zn 0.993 1.71 1.3 0.68", "134 Ga2Zn 1.046 1.41 0.9 0.18", "135 Ga3 0.990 1.76 0.7 0.43", "136 Ga2Zn 1.000 1.63 0.8 0.77", "137 Ga3 0.977 1.89 0.8 0.72", "138 Ga2Zn 0.984 1.88 0.6 1.03", "139 Ga3 0.999 1.56 1.4 1.01", "140 Ga2Zn 0.989 1.82 0.2 0.75", "141 Ga2Zn 0.986 1.81 1.0 0.31", "142 Ga2Zn 0.988 1.91 0.5 0.87", "143 Ga2Zn 1.002 1.63 0.6 0.63", "144 Ga2Zn 0.981 2.22 0.3 0.74", "145 Ga2Zn 0.970 2.13 0.2 0.00", "146 Ga3 0.992 1.63 0.7 0.53", "147 Ga2Zn 1.044 1.49 1.1 0.12", "148 Ga3 1.039 1.57 0.4 0.78", "149 Ga3 1.002 1.74 0.5 0.43", "150 Ga3 0.991 1.99 1.0 0.81", "151 Ga3 1.007 1.60 1.1 0.34", "152 Ga2Zn 1.036 1.49 0.5 0.81", "153 Ga2Zn 0.969 2.10 0.7 0.13", "154 Ga2Zn 1.011 1.78 0.6 1.43", "155 Ga2Zn 0.996 1.82 0.6 0.44", "156 Ga3 0.985 1.91 1.1 0.42", "157 Ga2Zn 1.031 1.54 0.8 0.68", "158 Ga3Zn 0.982 1.77 0.8 0.66", "159 Ga3 1.004 1.68 0.7 1.02", "160 Ga3 1.017 1.73 0.4 1.17", "161 Ga3 0.974 2.12 0.3 0.62", "162 Ga2Zn 0.977 1.99 0.8 0.57", "163 Ga3 1.094 1.32 0.8 1.07", "164 Ga4 1.007 1.63 0.7 0.56", "165 Ga3 1.019 1.47 1.0 0.15", "166 Ga3 1.017 1.66 0.3 0.55", "167 Ga3 0.969 2.37 1.2 0.11", "168 GaZn3 0.973 2.26 2.1 0.08", "169 Ga2Zn 0.991 1.87 0.6 0.08", "170 Ga3 0.989 1.70 0.7 0.29", "171 Ga2Zn 0.989 1.77 1.1 0.85", "172 Ga2Zn 0.972 2.10 0.3 0.66", "173 Ga2Zn 0.974 2.30 0.6 0.50"], "mean_eV": 0.67, "standard_deviation_eV": 0.36, "mean_by_metals_eV": {"Ga2": "0.37 at 3 sites", "Ga2Zn": "0.57 at 40 sites", "Ga4": "0.76 at 3 sites", "Ga3": "0.77 at 45 sites", "Ga3Zn": "0.95 at 3 sites"}}, "O_on_which_no_minimum_was_kept": {"Ga3": 3, "Ga4": 1}, "cell's_gap_eV": {"r²SCAN": 2.14, "HSE06": 3.33, "DD-PBE0": 4.63, "HISS": 4.25, "HSE06, relaxed": 3.37}, "lowest_at_charge_+1": [{"site": "O 145 (Ga2Zn)", "its_metals_in_the_perfect_film_(and_how_many_O_each_has)": "Ga at 1.88 Å (5 O), Ga at 1.91 Å (5 O), Zn at 1.92 Å (4 O)", "hydrogen_is": "a hydroxyl", "hydrogen": [{"nearest_O_Å": 0.97, "next_O_Å": 2.13, "between_those_O_Å": 3.04, "nearest_O's_metals": "Ga at 2.03 Å (5 O), Ga at 2.09 Å (5 O), Zn at 2.09 Å (5 O)", "Bader_charge_e": 0.59}], "H's_wavenumbers_cm⁻¹": [3646, 981, 751], "film's_change": {"furthest_move": "Zn by 0.20 Å"}, "atoms_within_3.5_Å_xyz": "H 0.00 0.00 0.00; O 0.56 0.11 0.78; O -0.70 -1.01 -1.74; O 1.75 0.40 -1.63; Ga 2.18 1.11 0.10; Zn -0.34 -1.23 2.11; O -0.17 -2.49 0.53; O -2.30 -0.86 0.70; Ga -0.03 1.70 2.00; Ga 1.13 -1.31 -1.98; Ga -1.62 -2.18 -0.52; O -2.18 1.46 -1.27; O 1.30 2.51 0.93; Ga -2.81 0.91 0.41; O -1.69 2.13 1.29; Ga -1.71 0.30 -2.68; O -0.28 0.37 3.25; Ga 1.03 1.63 -2.91", "formation_energy_eV": {"r²SCAN": -0.28, "HSE06": -0.01, "DD-PBE0": 0.52, "HISS": 0.36, "HSE06, relaxed": 0.01}}, {"site": "O 145 (Ga2Zn)", "its_metals_in_the_perfect_film_(and_how_many_O_each_has)": "Ga at 1.88 Å (5 O), Ga at 1.91 Å (5 O), Zn at 1.92 Å (4 O)", "hydrogen_is": "a hydroxyl", "hydrogen": [{"nearest_O_Å": 0.985, "next_O_Å": 1.71, "between_those_O_Å": 2.63, "nearest_O's_metals": "Zn at 2.00 Å (4 O), Ga at 2.09 Å (5 O), Ga at 2.13 Å (5 O)", "Bader_charge_e": 0.63}], "H's_wavenumbers_cm⁻¹": [3316, 1080, 744], "film's_change": {"furthest_move": "Zn by 1.05 Å", "move_over_0.5_Å": "1 Zn and 2 O", "bonds_broken": "2 Ga–O and 2 Zn–O", "bonds_made": "2 Ga–O and 2 Zn–O"}, "atoms_within_3.5_Å_xyz": "H 0.00 0.00 0.00; O 0.41 0.64 0.63; O -0.14 -1.50 -0.80; Zn 0.03 -0.32 2.33; Ga 1.85 1.71 -0.43; O 1.17 1.02 -2.04; O -2.58 -0.13 -0.04; Ga 0.68 -0.74 -2.47; Ga -1.94 -1.37 -1.31; Ga -0.32 2.45 1.49; O -1.18 -0.33 -2.72; Ga 1.17 -2.74 -0.46; O -0.37 -2.17 2.42; O 0.96 3.15 0.31; O -0.37 1.37 2.99; O 3.16 0.99 0.72; Ga -3.02 1.63 -0.20; O 2.22 -2.45 1.02", "formation_energy_eV": {"r²SCAN": -0.25, "HSE06": -0.04, "DD-PBE0": 0.47, "HISS": 0.24, "HSE06, relaxed": -0.01}}, {"site": "O 145 (Ga2Zn)", "its_metals_in_the_perfect_film_(and_how_many_O_each_has)": "Ga at 1.88 Å (5 O), Ga at 1.91 Å (5 O), Zn at 1.92 Å (4 O)", "hydrogen_is": "a hydroxyl", "hydrogen": [{"nearest_O_Å": 0.989, "next_O_Å": 1.66, "between_those_O_Å": 2.59, "nearest_O's_metals": "Zn at 2.01 Å (4 O), Ga at 2.08 Å (5 O), Ga at 2.12 Å (5 O)", "Bader_charge_e": 0.63}], "H's_wavenumbers_cm⁻¹": [3229, 1108, 775], "film's_change": {"furthest_move": "Zn by 1.02 Å", "move_over_0.5_Å": "1 Zn and 1 O", "bonds_broken": "1 Zn–O", "bonds_made": "1 Ga–O and 1 Zn–O"}, "atoms_within_3.5_Å_xyz": "H 0.00 0.00 0.00; O 0.40 0.66 0.61; O -0.15 -1.46 -0.77; Zn 0.02 -0.31 2.33; Ga 1.83 1.75 -0.43; O -2.62 -0.11 -0.03; O 1.21 1.08 -2.09; Ga 0.68 -0.69 -2.47; Ga -1.95 -1.35 -1.28; Ga -0.36 2.44 1.48; O -1.19 -0.31 -2.71; Ga 1.15 -2.71 -0.45; O -0.40 -2.15 2.43; O -0.43 1.37 2.98; O 0.94 3.17 0.34; O 3.14 1.02 0.71; O 2.21 -2.44 1.04; Ga -3.08 1.65 -0.20", "formation_energy_eV": {"r²SCAN": -0.24, "HSE06": 0.01, "DD-PBE0": 0.55, "HISS": 0.4, "HSE06, relaxed": 0.04}}], "lowest_H⁻_at_charge_−1,_from_168_starts": [{"hydrogen_is": "H on metal", "hydrogen": [{"nearest_O_Å": 2.396, "its_metals": "Ga at 1.55 Å (3 O), Ga at 2.04 Å (4 O)", "Bader_charge_e": -0.37}], "H's_wavenumbers_cm⁻¹": [1965, 785, 678], "film's_change": {"furthest_move": "O by 1.13 Å", "move_over_0.5_Å": "8 O and 3 Zn", "bonds_broken": "4 Ga–O and 4 Zn–O", "bonds_made": "4 Ga–O and 2 Zn–O"}, "atoms_within_3.5_Å_xyz": "H 0.00 0.00 0.00; Ga -0.46 0.07 -1.47; Ga -0.67 1.56 1.12; O 1.16 1.57 1.39; O -2.30 0.70 0.79; O 0.77 1.04 -2.46; O 2.68 -0.63 -0.76; O -0.85 -1.55 -2.27; O -2.17 0.75 -1.98; O -1.16 2.83 -0.14; O -2.12 -2.27 0.39; Ga 2.52 0.66 -1.94; Zn -0.82 -3.03 -0.97; O 1.52 -2.09 2.22", "formation_energy_eV": {"r²SCAN": 0.31, "HSE06": 0.11, "DD-PBE0": -0.42, "HISS": -0.26, "HSE06, relaxed": 0.1}, "notes": ["It came from the search at a single site, whose runs are in that one's record.", "The film doesn't go back once this form is undone, but in r²SCAN stays 0.47 eV over where it began, which could hide a gain of its own."]}, {"hydrogen_is": "H on metal", "hydrogen": [{"nearest_O_Å": 2.426, "its_metals": "Ga at 1.56 Å (4 O)", "Bader_charge_e": -0.37}], "H's_wavenumbers_cm⁻¹": [1919, 729, 683], "film's_change": {"furthest_move": "O by 0.75 Å", "move_over_0.5_Å": "1 O", "bonds_made": "1 Ga–O"}, "atoms_within_3.5_Å_xyz": "H 0.00 0.00 0.00; Ga -0.95 0.64 -1.06; O 2.37 0.19 -0.48; O -1.96 1.64 0.32; O -1.24 -0.91 -2.15; Zn -1.01 -2.33 -0.83; O 0.20 1.83 -2.04; O -2.40 -1.49 0.44; O 0.91 2.22 1.57; Ga 1.96 1.42 -1.68; O 0.52 -2.97 0.17; Ga -0.83 2.60 1.36; O 1.37 -1.54 2.49", "formation_energy_eV": {"r²SCAN": 0.41, "HSE06": 0.21, "DD-PBE0": -0.34, "HISS": -0.17, "HSE06, relaxed": 0.19}}, {"hydrogen_is": "H on metal", "hydrogen": [{"nearest_O_Å": 2.625, "its_metals": "Ga at 1.57 Å (4 O)", "Bader_charge_e": -0.4}], "H's_wavenumbers_cm⁻¹": [1890, 714, 670], "film's_change": {"furthest_move": "O by 0.89 Å", "move_over_0.5_Å": "2 O", "bonds_made": "1 Ga–O"}, "atoms_within_3.5_Å_xyz": "H 0.00 0.00 0.00; Ga -1.05 0.64 -0.98; O 2.49 0.83 -0.07; O -1.40 -0.92 -2.03; O -2.04 1.64 0.38; O 0.06 1.82 -2.00; Zn -1.17 -2.36 -0.72; Ga 1.83 1.59 -1.58; O 0.77 2.20 1.71; O -2.52 -1.51 0.56; O 0.39 -2.98 0.26; Ga -0.95 2.61 1.47; O 1.21 -1.54 2.59", "formation_energy_eV": {"r²SCAN": 0.41, "HSE06": 0.25, "DD-PBE0": -0.3, "HISS": -0.1, "HSE06, relaxed": 0.19}, "notes": ["Converging it again in HSE06 moved an atom by 0.8 Å, to another structure, whose energy is the one given."]}], "level_(+1/−1)_with_H⁻_alone_at_−1,_from_the_conduction_edge_eV": {"r²SCAN": 0.3, "HSE06": 0.07, "DD-PBE0": -0.44, "HISS": -0.25, "HSE06, relaxed": 0.05}, "methods_agree_on_its_sign": false, "lowest_hydroxyls_beside_two_trapped_electrons_at_charge_−1,_from_341_starts": [{"hydrogen_is": "a hydroxyl", "hydrogen": [{"nearest_O_Å": 0.975, "next_O_Å": 1.9, "between_those_O_Å": 2.8, "nearest_O's_metals": "Ga at 1.97 Å (6 O), Zn at 2.00 Å (4 O)", "Bader_charge_e": 0.59}], "trapped_electrons": {"of_the_highest_filled_level": "Ga with 3 O has 21% (and gains 0.67 e), Ga with 3 O has 17% (and gains 0.52 e)", "closest_of_those_metals": "Ga–Ga at 2.45 Å, against 3.13 in the perfect film"}, "H's_wavenumbers_cm⁻¹": [3519, 1064, 797], "film's_change": {"furthest_move": "O by 1.34 Å", "move_over_0.5_Å": "9 O, 1 Zn and 1 Ga", "bonds_broken": "3 Ga–O and 3 Zn–O", "bonds_made": "4 Ga–O and 2 Zn–O"}, "atoms_within_3.5_Å_xyz": "H 0.00 0.00 0.00; O -0.31 0.83 0.40; O 0.16 -1.90 0.02; Zn -1.60 -0.01 1.67; Ga 1.92 0.50 -1.61; Ga -0.69 2.30 -0.87; O 0.16 1.11 -2.31; Ga 1.89 1.71 0.52; Ga -1.55 -1.96 -0.78; O -2.61 -0.80 0.17; O 1.53 -1.14 -2.45; O -2.44 1.70 -1.47; O -1.54 -1.46 -2.56; Ga 0.20 -3.03 1.51; Zn 1.54 -2.72 -1.32; O 1.18 2.33 2.18; O -0.67 0.36 3.34; Ga 0.02 -0.65 -3.38; O 0.96 3.31 -0.12", "formation_energy_eV": {"r²SCAN": 0.04, "HSE06": -0.18, "DD-PBE0": -0.67, "HISS": -0.45, "HSE06, relaxed": -0.2}, "notes": ["It was relaxed from a minimum that the search at a single site met, and then tested and converged like the others.", "The film doesn't go back once this form is undone, but in r²SCAN stays 0.35 eV over where it began, which could hide a gain of its own."]}, {"hydrogen_is": "a hydroxyl", "hydrogen": [{"nearest_O_Å": 0.964, "next_O_Å": 2.08, "between_those_O_Å": 2.93, "nearest_O's_metals": "Ga at 1.88 Å (5 O), Zn at 2.20 Å (5 O)", "Bader_charge_e": 0.59}], "trapped_electrons": {"of_the_highest_filled_level": "Ga with 3 O has 18% (and gains 0.64 e), Ga with 3 O has 16% (and gains 0.55 e)", "closest_of_those_metals": "Ga–Ga at 2.48 Å, against 3.11 in the perfect film"}, "H's_wavenumbers_cm⁻¹": [3750, 761, 640], "film's_change": {"furthest_move": "O by 2.08 Å", "move_over_0.5_Å": "3 O and 1 Zn", "bonds_broken": "4 Ga–O and 2 Zn–O", "bonds_made": "3 Ga–O and 1 Zn–O"}, "atoms_within_3.5_Å_xyz": "H 0.00 0.00 0.00; O -0.15 -0.05 -0.95; O 0.76 -0.96 1.68; Ga -1.35 1.04 -1.91; O 0.54 2.51 0.81; Zn -1.28 -1.85 -1.53; O 0.24 -2.77 -0.59; O -2.78 -1.14 -0.27; O -2.23 2.00 -0.49; Ga 0.85 -2.76 1.11; Ga 1.77 1.47 -2.22; Ga -1.18 2.98 0.62; Ga -0.18 -0.56 3.23; O 0.02 2.08 -2.65; O -1.66 -0.50 -2.95; Ga 3.34 0.13 -0.85; Ga 2.63 -0.74 2.10; O -0.57 1.23 3.18", "formation_energy_eV": {"r²SCAN": 0.13, "HSE06": -0.15, "DD-PBE0": -0.67, "HISS": -0.48, "HSE06, relaxed": -0.17}, "notes": ["The film doesn't go back once this form is undone, but in r²SCAN stays 1.01 eV over where it began, which could hide a gain of its own."]}, {"hydrogen_is": "a hydroxyl", "hydrogen": [{"nearest_O_Å": 0.977, "next_O_Å": 2.21, "between_those_O_Å": 3.16, "nearest_O's_metals": "Ga at 1.88 Å (4 O), Ga at 1.92 Å (4 O)", "Bader_charge_e": 0.64}], "trapped_electrons": {"of_the_highest_filled_level": "Ga with 3 O has 25% (and gains 0.78 e), Ga with 4 O has 13% (and gains 0.39 e)", "closest_of_those_metals": "Ga–Ga at 2.44 Å, against 3.13 in the perfect film"}, "H's_wavenumbers_cm⁻¹": [3535, 1076, 558], "film's_change": {"furthest_move": "O by 1.18 Å", "move_over_0.5_Å": "9 O, 1 Zn and 1 Ga", "bonds_broken": "3 Ga–O and 3 Zn–O", "bonds_made": "4 Ga–O and 2 Zn–O"}, "atoms_within_3.5_Å_xyz": "H 0.00 0.00 0.00; O 0.67 0.71 -0.11; O -1.01 -1.90 0.53; Ga 2.38 0.22 0.61; Ga 0.42 2.19 -1.23; O 2.34 -1.57 0.29; O -0.43 -0.62 2.95; Ga -2.53 1.65 -0.48; O -2.79 0.01 -1.40; Zn -2.79 -1.55 -0.22; Ga -0.13 -3.26 -0.39; O -1.30 2.49 -1.71; Ga -0.27 -2.43 2.25; O 1.03 -2.75 -1.78", "formation_energy_eV": {"r²SCAN": 0.27, "HSE06": 0.06, "DD-PBE0": -0.42, "HISS": -0.18, "HSE06, relaxed": 0.04}, "notes": ["The film doesn't go back once this form is undone, but in r²SCAN stays 0.35 eV over where it began, which could hide a gain of its own."]}, {"hydrogen_is": "a hydroxyl", "hydrogen": [{"nearest_O_Å": 0.979, "next_O_Å": 1.95, "between_those_O_Å": 2.89, "nearest_O's_metals": "Ga at 1.84 Å (4 O), Zn at 2.13 Å (5 O)", "Bader_charge_e": 0.61}], "trapped_electrons": {"of_the_highest_filled_level": "Zn with 3 O has 26% (and gains 0.52 e), Ga with 4 O has 22% (and gains 0.60 e)", "closest_of_those_metals": "Zn–Ga at 2.41 Å, against 3.23 in the perfect film"}, "H's_wavenumbers_cm⁻¹": [3481, 1060, 758], "film's_change": {"furthest_move": "Zn by 2.32 Å", "move_over_0.5_Å": "3 Zn, 8 O and 2 Ga", "bonds_broken": "4 Ga–O and 9 Zn–O", "bonds_made": "4 Ga–O and 5 Zn–O"}, "atoms_within_3.5_Å_xyz": "H 0.00 0.00 0.00; O -0.68 -0.24 0.66; O 1.59 0.84 -0.76; Ga -1.45 1.28 1.33; Zn 0.20 -1.94 1.62; O 1.03 -2.42 -0.07; Ga 2.55 0.41 0.79; O 1.82 -0.66 2.11; O -1.87 2.51 0.01; Ga 2.48 -0.32 -1.88; Zn 1.51 2.82 -0.85; Ga -2.44 -1.00 -2.04; O -0.52 2.15 2.68; O -1.50 0.02 -3.15", "formation_energy_eV": {"r²SCAN": 0.3, "HSE06": -0.01, "DD-PBE0": -0.55, "HISS": -0.4, "HSE06, relaxed": -0.03}, "notes": ["The film doesn't go back once this form is undone, but in r²SCAN stays 1.89 eV over where it began, which could hide a gain of its own."]}], "that_level_with_the_lower_of_H⁻_and_a_hydroxyl_beside_two_trapped_electrons_eV": {"r²SCAN": 0.16, "HSE06": -0.07, "DD-PBE0": -0.57, "HISS": -0.36, "HSE06, relaxed": -0.09}, "methods_agree_on_that_one's_sign": false, "notes": ["The defect was undone at 48 minima of charge +1, and gains of up to 0.51 eV were added back at 11 of all 390."], "run_times": ["rough r²SCAN relaxations of a search, in our DFT code, 173 runs (174 to 175 atoms): 88 to 2,637 s each on 4 vCPUs (AMD EPYC, Intel Xeon).", "r²SCAN single points at the search's sites, with the search for lower states, in our DFT code, 5 runs (175 atoms): 13 to 136 s each on one H100.", "r²SCAN single points at the search's sites, with the search for lower states, in our DFT code (175 atoms): 4,607 s on 8 vCPUs (Intel Xeon).", "r²SCAN relaxation and single point, in our DFT code, 19 runs (174 to 175 atoms): 156 to 520 s each on 8 vCPUs (AMD EPYC, AMD EPYC 9755, Intel Xeon).", "single points in HSE06, DD-PBE0, HISS, with the search for lower states, in our DFT code, 18 runs (175 atoms): 39 to 55 s each on one H100.", "HSE06 relaxation and single point, in our DFT code, 7 runs (175 atoms): 21 to 28 s each on one H100.", "single points in HSE06, DD-PBE0, HISS, with the search for lower states, in our DFT code, 10 runs (174 to 175 atoms): 676 to 3,645 s each on 16 vCPUs (AMD EPYC, AMD EPYC 9755, Intel Xeon).", "HSE06 relaxation and single point, in our DFT code, 8 runs (174 to 175 atoms): 369 to 529 s each on 16 vCPUs (AMD EPYC, Intel Xeon).", "single points in r²SCAN, HSE06, DD-PBE0, HISS, with the search for lower states, in our DFT code (174 atoms): 7,914 s on 32 vCPUs (Intel Xeon).", "single points in HSE06, with the search for lower states, in our DFT code (174 atoms): 40 s on one H100.", "the whole cell's rough r²SCAN force constants, by finite differences, in our DFT code, 8 runs (175 atoms): 7,641 to 19,337 s each on 4 vCPUs (AMD EPYC, Intel Xeon).", "the whole cell's rough r²SCAN force constants, by finite differences, in our DFT code, 12 runs (175 atoms): 127 to 158 s each on one H100.", "r²SCAN saddle search and single point, in our DFT code, 13 runs (175 atoms): 195 to 1,097 s each on 8 vCPUs (AMD EPYC, Intel Xeon).", "HSE06 saddle search and single point, in our DFT code, 11 runs (175 atoms): 24 to 42 s each on one H100.", "HSE06 saddle search and single point, in our DFT code (175 atoms): 769 s on 16 vCPUs (AMD EPYC).", "the molecule H₂ in each method, in our DFT code (2 atoms): 41 s on one H200.", "r²SCAN force constants by finite differences, in our DFT code, 13 runs (175 atoms): 305 to 1,453 s each on 8 vCPUs (AMD EPYC, AMD EPYC 9755, Intel Xeon)."]}